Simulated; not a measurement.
{"formula": "RbNaNp2Br8", "space_group": "P-1", "property": "refractive index and optical absorption", "method": {"name": "r²SCAN+rVV10 by independent particles, moved to HSE06's gap, without excitons, local fields, phonons or spin–orbit coupling", "program": "dft", "known_error": "We have no test on magnets, and in our tests on 54 other crystals with direct gaps over 1.2 eV, it missed the refractive index measured below the gap by 3% on average."}, "notes": ["In a magnet one shift for all transitions is crude, and those within an ion's own shell, which colour many such crystals, are missing. With Np, spin–orbit coupling could lower the edge by anything from almost nothing to about 1.2 eV, and no value from this spectrum is corrected for that. If p, d or f levels of Np form a band edge, spin–orbit coupling mixes them, which can brighten a weak or forbidden transition, though not one that parity forbids, and can shrink the spread between polarisations. r²SCAN+rVV10 misplaces the f levels of Np, so the transitions from or to them are unreliable.", "Spin–orbit coupling, which is left out, splits a partly filled f shell, and may change the gap and this spectrum markedly.", "The onsets share the error of HSE06's gap. We have no test on such magnets, and in our tests on four magnetic dioxides of actinides HSE06 missed the measured gap by 0.3 eV on average.", "The remaining notes are on the crystal's structure and ground state.", "A partly filled 5f shell has several states in r²SCAN, and a calculation can end in one that is up to 0.1 eV per atom above the lowest, with another gap and another ranking of the magnetic orders.", "The ground state's moments on neptunium are the spins alone, without the orbital moments that spin–orbit coupling brings. The real moments on neptunium, and their order, may be quite different, or they may vanish.", "r²SCAN puts the filled 5f levels of neptunium too high and the empty ones too low, so the real gap may be much wider than r²SCAN's, as it was by 1.5 to 2 eV in our tests of three dioxides.", "r²SCAN+rVV10 can choose the wrong magnetic order, or give one to a crystal that really has none."], "caution": "The crystal's structure or ground state is in some doubt; see the notes after the results.", "values": {"refractive_index_at_long_wavelengths": 1.77, "electronic_permittivity": 3.14, "refractive_index_at_589_nm": 1.81, "refractive_index_at_589_nm_by_polarisation": {"at 33° from a": 1.75, "at 42° from b": 1.82, "at 24° from c": 1.88}, "birefringence_at_long_wavelengths": 0.104, "birefringence_at_589_nm": 0.13, "abbe_number": 24, "onset_of_direct_absorption_at_1_per_μm_eV": 3.34, "onset_above_band_gap_eV": 0.12, "onset_of_direct_absorption_at_10_per_μm_eV": 4.78, "direct_absorption_at_589_nm_per_μm": 0, "efficiency_of_an_ideal_solar_cell_0.5_μm_thick_by_direct_absorption_percent": 1.9}, "structure": {"cell": {"a": 6.81, "b": 7.163, "c": 8.946, "alpha": 88.74, "beta": 93.19, "gamma": 92.74}, "sites": [["Rb", "1a", 0, 0, 0], ["Na", "1b", 0, 0, 0.5], ["Np", "2i", 0.4989, 0.503, 0.257], ["Br", "2i", 0.2581, 0.1716, 0.2861], ["Br", "2i", 0.2795, 0.1515, 0.7318], ["Br", "2i", 0.258, 0.6445, 0.4905], ["Br", "2i", 0.2647, 0.6184, 0.9858]], "relaxed_in": "r²SCAN+rVV10", "starting_structure": "a calculated one from the Alexandria database"}, "ground_state": {"method": "r²SCAN+rVV10", "program": "dft", "energy_above_hull_meV_per_atom": 98, "magnetic_order": "ferromagnetic", "kind_of_order_is_decided_in_this_method": false}, "notes_on_the_results": {"notes": ["Every transition is moved up by 1.50 eV, which makes the least direct gap 3.22 eV, as in HSE06. That is also its band gap.", "The transition across r²SCAN+rVV10's least direct gap, at Γ, is forbidden or nearly so: its Kane energy 2|p|²/m is under 0.01 eV. No transition at that point up to 3.0 eV higher has a mean Kane energy of 1 eV.", "Some polarisation reaches 1 per μm at 3.31 eV, and each has done so by 3.72 eV. But they don't all reach it at once until 4.60 eV.", "Up to 10 eV, the mean ε₂, smoothed by 0.1 eV, has peaks of 0.70 at 3.8 eV, 0.94 at 4.9 eV, 3.6 at 7.8 eV and 4.6 at 9.8 eV.", "The mean indices, the absorption, its onsets and the efficiency are from n and k averaged over the three principal polarisations, whose permittivities are the eigenvalues of the complex tensor. The electronic permittivity is the mean of those eigenvalues in the static limit, and so needn't be the mean index squared.", "The remaining notes are on the crystal's structure and ground state.", "The magnetic order is undecided, since the lowest states are too close to rank with confidence.", "The gap depends on the order: in r²SCAN+rVV10 and on the same k-points, another state, with opposed spins and no net moment, has a gap that is 0.06 eV wider."]}, "run_times": {"this_property": ["HSE06 single point with band energies, 2 runs (12 atoms, 20 k-points, bands at 7 k-points, spin-polarised): 5.5 to 9.0 min each on 16 vCPUs.", "PBEsol+U single point, 2 runs (12 atoms, 8 k-points, spin-polarised): 7 to 97 s each on 4 vCPUs (AMD EPYC).", "PBEsol+U search for the lowest filling of the orbitals (12 atoms, 8 k-points, spin-polarised, light settings): 82 s on 4 vCPUs (AMD EPYC).", "r²SCAN+rVV10 single point with independent-particle optics, with its SCF unconverged (12 atoms, 120 k-points, 98 empty bands, spin-polarised): 6.0 min on 16 vCPUs (Intel Xeon).", "r²SCAN+rVV10 single point with independent-particle optics, 2 runs (12 atoms, 120 k-points, spin-polarised): 17 min (1 k-point for the optics, 49 empty bands) and 28 min (98 empty bands, k·p interpolation between the k-points) on 16 vCPUs (Intel Xeon).", "Together these used 18 vCPU-hours."]}}